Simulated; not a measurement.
{"formula": "Pd3Au2Bi2", "space_group": "C2/m", "property": "optical response and colour of a metal", "method": {"name": "r²SCAN", "program": "dft", "known_error": "In our tests on 21 metals, its reflectance near 633 nm missed the measured one by 4 percentage points in the median, but by 19 to 28 in copper, TiN and AuAl₂, and in an earlier test by 38 in VN."}, "notes": ["The spectrum is that of independent particles, without local fields or spin–orbit coupling. The free electrons' damping isn't calculated, but taken as 0.1 eV. The transitions between bands are smeared by 0.1 eV, and their lifetimes, which would smooth peaks and dips, are left out.", "A reflectance is a flat surface's at normal incidence, and the colour is that of its mirror reflection in daylight. They and ε are means over polarisations. The film is free-standing and has that mean ε, and the sunlight is AM1.5G. The sphere is far smaller than the wavelength, and a value for a range is a mean over photon energy.", "r²SCAN puts the filled d bands of Au too high, so any transitions from them begin too low, in a true metal by some tenths of an eV.", "The lowest plasmon is taken as the first energy at which ε₁ rises through zero with an ε₂ under 2, or under 5 if that zero is sharp."], "values": {"unscreened_plasma_energy_of_free_electrons_eV": 5.15, "least_unscreened_plasma_energy_over_polarisations_eV": 4.0, "polarisation_of_plasmon_and_onset": "in the direction in which the crystal conducts best", "lowest_plasmon_eV": null, "interband_onset_eV": null, "reflectance_percent": {"450 nm": 57, "550 nm": 58, "633 nm": 60, "650 nm": 60}, "permittivity_at_633_nm": {"ε1": -4.6, "ε2": 23}, "interband_ε2": {"0.5 eV": 39, "0.75 eV": 37, "1 eV": 35, "1.25 eV": 34, "1.5 eV": 30, "2 eV": 22, "3 eV": 15, "5 eV": 7.1}, "plasmonic_quality_−ε1/ε2_at_633_nm": 0.2, "colour_CIELAB": {"L*": 81, "a*": 0, "b*": 1, "C*": 1}, "sunlight_absorbed_by_an_opaque_piece_percent": 38, "daylight_through_a_10_nm_film_percent": 21, "width_of_hyperbolic_range_eV": 0.0, "absorption_of_a_small_sphere_in_water_um2_per_um3": {"400 to 700 nm": 14, "700 to 1350 nm": 4.4}, "mean_interband_ε2_from_800_to_2500_nm": 35}, "structure": {"cell": {"a": 8.997, "b": 4.428, "c": 6.985, "beta": 104.05}, "sites": [["Pd", "2a", 0, 0, 0], ["Pd", "4i", 0.2796, 0, 0.83], ["Au", "4i", 0.1445, 0, 0.4184], ["Bi", "4i", 0.4168, 0, 0.2294]], "relaxed_in": "r²SCAN", "starting_structure": "a calculated one from the Alexandria database"}, "ground_state": {"method": "r²SCAN", "program": "dft", "energy_above_hull_meV_per_atom": 75, "magnetic_order": "none"}, "notes_on_the_results": {"notes": ["The free electrons' plasma energy is 5.15 eV (5.7 along b, 5.5 at 21° from a and 4.0 at 35° from c). The plasmon is given for light polarised in the direction in which the crystal conducts best. That polarisation's ε₁ first rises through zero at 10.95 eV, but with an ε₂ of 2.1 that is too damped to count as a plasmon. With such a loss a zero counts only if its width is under a fifth of its energy, and this one's width is 8.19 eV. That polarisation has no plasmon up to 24 eV.", "For light polarised in the direction in which the crystal conducts best, the ε₂ of the transitions between bands is already over 1 at 0.3 eV, the lowest energy that is looked at, so no onset is given.", "At 633 nm, by axis, ε is −8.5 + 29i nearly perpendicular to the bc plane, −7.4 + 19i along b and 2.2 + 22i at 6° from c. Depending on the polarisation, the reflectance runs from 53 to 65%, a contrast of 11 points by the unrounded values.", "The absorption of a small sphere of it in water has no strong, clear peak between 0.5 and 5 eV, but rises to 75 μm² per μm³ by 5 eV. The sphere's plasmon needs ε₁ near −3.5 and a small ε₂.", "From 0.71 eV to 2.54 eV, ε₁ is negative for one polarisation and positive for another. But to count as hyperbolic it has to be larger in size than ε₂ in both, and no such range is 0.05 eV wide. Within that stretch it comes nearest at 1.31 eV, where ε is −14 + 35i along b and 6.8 + 30i at 31° from c.", "The remaining notes are on the crystal's structure and ground state.", "The crystal's relaxation began in space group P-1 with 7 atoms in the primitive cell, and ended within 0.03 Å of the higher symmetry of space group C2/m."]}, "run_times": {"this_property": ["r²SCAN single point with independent-particle optics (7 atoms, 540 k-points, 117 bands, k·p interpolation between the k-points): 97 s on 16 vCPUs (AMD EPYC)."]}}